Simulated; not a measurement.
{"formula": "Rh2TiAl", "space_group": "I4/mmm", "property": "surface energy and work function", "of": {"face": "(1 0 1)", "terminations": ["half a plane of Rh, with Ti at 0.88 Å beneath it as cut", "half a plane of Rh, with Al at 0.87 Å beneath it as cut"]}, "method": {"name": "r²SCAN on a slab", "program": "dft", "known_error": "In our r²SCAN tests, work functions were 0.2 eV too low on average and up to 0.7 (37 faces of 16 crystals), and five elements' mean surface energies within 21% of measurement; compounds' are untested."}, "notes": ["The surface stress is rough: in our test on one face of a metal, it went from 0.8 to 1.9 N/m with the mesh and the thickness.", "The cut leaves half of one plane on each side, and a face that ends in a whole plane can have very different values.", "The cut breaks 18.7 Rh–Al (2.64 Å), 18.7 Rh–Ti (2.64 Å), 12.5 Rh–Rh (2.92 Å) and 12.5 Ti–Al (2.92 Å) bonds per nm², for the two new faces together.", "The slab's two sides differ, so its energy and stress are their means, and any pair of numbers is in the order of the terminations.", "The slab is bare and stoichiometric. A learned potential (PET-OMat) chose its cut and starting positions, from which r²SCAN relaxed it, with its middle held. A reconstruction may have been missed, and no other thickness was tried."], "structure": {"cell": {"a": 4.134, "c": 6.566}, "sites": [["Rh", "4d", 0, 0.5, 0.25], ["Ti", "2a", 0, 0, 0], ["Al", "2b", 0, 0, 0.5]], "relaxed_in": "r²SCAN", "starting_structure": "a calculated one from the Open Quantum Materials Database", "slab": {"atoms": 32, "thickness_A": 14.0, "surface_cell": {"a": 4.13, "b": 7.76, "gamma": 90.0}}}, "values": {"mean_surface_energy_J_per_m2": 2.44, "work_function_eV": [4.0, 4.6], "mean_tensile_surface_stress_averaged_over_directions_N_per_m": 2.4, "outer_atoms_move_out_from_slab_middle_A": [{"Rh": -0.27}, {"Rh": -0.35}]}, "ground_state": {"method": "r²SCAN", "program": "dft", "energy_above_hull_meV_per_atom": 0, "magnetic_order": "none"}, "notes_on_the_results": {"notes": ["Another cut of this face gives 2.42 J/m², as the mean of its two sides.", "Another cut of this face gives 2.53 J/m²."]}, "run_times": {"this_property": ["The learned potential PET-OMat, first guess at the structure, which DFT may not use (4 atoms): 7 s on 4 vCPUs (Intel Xeon).", "The learned potential PET-OMat, screening and relaxations of candidate slabs, 3 runs (at most 112 atoms): from 23 s (1 face) to 97 s (14 faces) on 16 vCPUs, summing to 2.6 min.", "r²SCAN relaxation in a fixed cell (28 atoms, 63 k-points, cell with vacuum, 5 steps): 35 s on 16 vCPUs (AMD EPYC).", "r²SCAN single point, 2 runs: 19 s (4 atoms, 3,900 k-points) and 87 s (28 atoms, 130 k-points, cell with vacuum) on 4 vCPUs (AMD EPYC 9R45).", "r²SCAN relaxation in a fixed cell, 6 runs (cell with vacuum): from 13 s (20 atoms, 81 k-points, 5 steps) to 2.0 min (32 atoms, 45 k-points, 6 steps) on 16 vCPUs, summing to 5.1 min.", "r²SCAN single point, 8 runs: from 16 s (8 atoms, 2,000 k-points) to 2.7 min (40 atoms, 100 k-points, cell with vacuum) on 16 vCPUs, summing to 8.8 min.", "r²SCAN single point, 2 runs (4 atoms): 47 s (3,920 k-points) and 64 s (3,724 k-points) on 4 vCPUs (Intel Xeon).", "Together these used 4.8 vCPU-hours.", "These runs were for 7 cuts of its faces together."]}}